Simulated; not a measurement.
{"material": "amorphous Si₈₃Ba₁₇ oxide", "family": "silicate glasses and oxynitrides", "design": {"base": "Si", "second": "Ba", "second_percent": 17, "third": null, "third_percent": 0, "fourth": null, "fourth_percent": 0, "nitrogen": 0}, "nominal_atomic_percent": {"Ba": 6.01, "O": 64.66, "Si": 29.33}, "method": "One cell of this glass, which learned potentials quenched from the melt and DFT then relaxed. One cell's values scatter about the glass's. Springs kept the hot anions from pairing. So fast a quench leaves more disorder than a real glass has, and the composition may really crystallise or unmix. VASP then calculated the cells in r²SCAN+rVV10 at one k-point, without spin. A cell counts as relaxed if no force is over 0.15 eV/Å. A learned potential proposes how the ions follow a strain or a field, and directions in which it slides are pinned. That can leave one cell's modulus a fifth too high. The moduli are Voigt's averages, an upper bound. Neighbours are counted within 1.32 times the cation's usual distance to its three nearest anions, and their means are over the cations. The mean bond length averages each kind of bond's median. The formation energy is from the elements' crystals and molecules, whose runs had their own cutoff and k-meshes, with no correction. The electrons' responses are plain r²SCAN's. The spectrum is of independent electrons on a finer mesh, with the empty bands raised by HSE06's shift. Tauc's line is fitted where α is 30,000 to 200,000 per cm, and no gap is given where it ends well below the cells' lowest transitions. The index is at 633 nm, from ε∞ in a finite field, with that spectrum's dispersion.", "check_against_measurements": {"summary": "Against measurements on dense films and bulk glasses of oxides and oxynitrides, this method's mean error, and its root-mean-square error in a change, were: density 1% low and 5% (45 cases); Young's modulus 18% low and 21% (29 cases); index 1% high and 3% (34 cases); dielectric constant κ 3% low and 37% (76 cases); Tauc gap 13% low and 23% (31 cases, and 1 with no value). Over amorphous materials of all sorts, they were 1% high and 2% for 50 bond lengths, and 1% high and 13% for 53 coordination numbers. No formation energy or thermal conductivity was compared.", "properties": {"density": {"bar": "met", "least_change_taken_as_resolved": "12%"}, "Young's modulus": {"bar": "missed, with an error in a change of 21% (23% among films), against a bar of 11% and 64% for predicting no change", "least_change_taken_as_resolved": "26%"}, "refractive index": {"bar": "missed, with an error in a change of 4.1% among films, against a bar of 3.5% and 19% for predicting no change", "least_change_taken_as_resolved": "7%"}, "dielectric constant κ": {"bar": "missed, with an error in a change of 37% (45% among films), against a bar of 15% and 90% for predicting no change", "least_change_taken_as_resolved": "45%"}, "Tauc gap": {"bar": "missed, with an error in a change of 23%, against a bar of 9% and 39% for predicting no change", "least_change_taken_as_resolved": "26%"}, "mean bond length": {"bar": "missed, with an error in a change of 2.7% among films, against a bar of 2% and 22% for predicting no change", "least_change_taken_as_resolved": "4%"}, "mean coordination number": {"bar": "missed, with an error in a change of 13% (15% among films), against a bar of 10% and 69% for predicting no change", "least_change_taken_as_resolved": "17%"}}}, "atoms_in_the_cell": {"Ba": 6, "O": 64, "Si": 29}, "density_g_per_cm3": 3.033, "youngs_modulus_gpa": 48.684, "mean_coordination": 4.514, "mean_bond_length_angstrom": 1.962, "formation_energy_ev_per_atom": -3.043, "bulk_modulus_gpa": 36.39, "shear_modulus_gpa": 19.062, "failures": [], "structure_from_the_learned_potential": {"cubic_cell_side_angstrom": 11.349, "positions_angstrom": {"Ba": [[3.024, 0.566, 6.301], [1.197, 8.549, 7.812], [7.922, 2.548, 10.711], [1.482, 4.48, 1.687], [9.663, 2.478, 3.296], [2.37, 4.692, 6.802]], "O": [[0.444, 3.086, 8.243], [3.926, 5.933, 2.335], [7.754, 4.235, 7.883], [6.829, 11.135, 0.011], [4.539, 0.674, 0.945], [6.127, 8.325, 3.082], [8.834, 5.711, 6.027], [2.475, 4.673, 10.89], [1.59, 7.082, 11.33], [7.488, 3.521, 5.387], [10.719, 8.253, 10.509], [4.15, 6.643, 10.62], [4.161, 6.747, 4.909], [8.077, 10.351, 7.079], [10.697, 5.954, 3.807], [5.66, 4.77, 9.373], [1.458, 2.189, 10.614], [2.466, 10.766, 1.955], [3.128, 3.96, 4.355], [10.391, 10.27, 8.959], [10.18, 1.165, 7.482], [8.279, 8.841, 9.624], [7.943, 9.558, 4.504], [5.605, 11.058, 7.631], [5.024, 9.43, 0.955], [10.362, 1.364, 10.156], [5.557, 5.373, 6.601], [0.175, 10.894, 3.234], [7.618, 1.045, 8.823], [8.624, 7.399, 2.921], [1.779, 6.631, 3.589], [0.792, 6.659, 6.024], [0.398, 0.209, 0.67], [2.974, 2.404, 8.238], [5.618, 2.982, 7.272], [2.23, 6.427, 8.794], [4.923, 3.459, 2.425], [3.289, 1.591, 3.171], [6.768, 6.888, 10.42], [10.975, 2.72, 1.094], [7.565, 6.976, 7.958], [6.044, 5.414, 3.717], [11.273, 8.462, 4.183], [5.757, 8.694, 8.768], [9.931, 3.439, 6.344], [4.58, 10.673, 10.025], [10.671, 6.686, 1.314], [0.781, 2.138, 5.757], [3.549, 8.417, 2.959], [6.829, 7.251, 5.456], [5.888, 5.17, 0.771], [0.555, 9.042, 1.378], [3.406, 9.727, 7.844], [1.443, 10.124, 5.566], [7.919, 9.784, 1.992], [4.734, 10.703, 3.211], [9.364, 10.401, 0.027], [10.186, 10.53, 5.421], [1.05, 0.581, 8.666], [9.019, 4.756, 2.236], [7.123, 1.113, 6.135], [9.218, 8.226, 6.308], [5.18, 2.251, 4.783], [8.485, 1.077, 1.52]], "Si": [[10.766, 0.488, 8.816], [7.148, 0.259, 7.548], [8.167, 10.979, 0.962], [8.111, 7.076, 6.449], [3.741, 0.31, 2.311], [9.657, 9.429, 10.154], [0.115, 1.662, 0.03], [4.886, 9.208, 2.554], [7.07, 7.895, 9.195], [7.716, 8.705, 3.152], [5.283, 5.031, 2.293], [11.084, 2.411, 6.892], [6.326, 2.466, 5.882], [8.547, 4.2, 6.448], [8.85, 9.742, 5.819], [6.11, 4.428, 7.848], [0.186, 10.011, 4.632], [5.249, 10.806, 0.108], [0.216, 7.755, 0.476], [4.78, 9.987, 8.556], [0.879, 10.552, 1.81], [4.098, 2.906, 3.733], [5.665, 6.169, 5.136], [1.633, 2.143, 8.992], [3.345, 6.925, 3.498], [2.578, 6.141, 10.321], [9.653, 6.163, 2.543], [5.538, 5.869, 10.657], [0.427, 6.952, 4.52]]}}, "structure_relaxed_by_dft": {"cubic_cell_side_angstrom": 11.339, "positions_angstrom": {"Ba": [[3.034, 0.554, 6.301], [1.177, 8.516, 7.764], [7.891, 2.587, 10.663], [1.528, 4.44, 1.66], [9.524, 2.563, 3.259], [2.391, 4.674, 6.802]], "O": [[0.461, 3.09, 8.253], [3.935, 5.931, 2.338], [7.747, 4.215, 7.883], [6.811, 11.096, 11.306], [4.539, 0.677, 0.941], [6.114, 8.342, 3.112], [8.807, 5.694, 6.011], [2.553, 4.639, 10.846], [1.57, 6.998, 11.328], [7.487, 3.5, 5.384], [10.727, 8.244, 10.483], [4.147, 6.669, 10.611], [4.145, 6.75, 4.911], [8.076, 10.324, 7.091], [10.654, 5.914, 3.771], [5.652, 4.781, 9.364], [1.441, 2.201, 10.639], [2.458, 10.774, 1.95], [3.159, 3.987, 4.347], [10.382, 10.274, 8.953], [10.201, 1.169, 7.463], [8.286, 8.826, 9.599], [7.964, 9.567, 4.517], [5.603, 11.059, 7.653], [5.009, 9.422, 0.971], [10.336, 1.378, 10.157], [5.556, 5.367, 6.593], [0.16, 10.84, 3.222], [7.659, 1.047, 8.804], [8.615, 7.435, 2.916], [1.762, 6.592, 3.57], [0.766, 6.59, 6.007], [0.376, 0.202, 0.67], [3.001, 2.4, 8.266], [5.611, 2.972, 7.261], [2.232, 6.425, 8.776], [4.971, 3.462, 2.438], [3.278, 1.625, 3.141], [6.762, 6.896, 10.425], [10.953, 2.723, 1.129], [7.562, 6.946, 7.964], [6.059, 5.437, 3.727], [11.254, 8.417, 4.184], [5.756, 8.683, 8.75], [9.938, 3.438, 6.343], [4.538, 10.64, 10.017], [10.63, 6.688, 1.301], [0.839, 2.167, 5.769], [3.525, 8.415, 2.969], [6.813, 7.275, 5.477], [5.884, 5.181, 0.773], [0.596, 9.014, 1.351], [3.398, 9.703, 7.817], [1.484, 10.079, 5.528], [7.876, 9.832, 2.011], [4.715, 10.712, 3.222], [9.352, 10.369, 0.042], [10.22, 10.494, 5.457], [1.056, 0.593, 8.69], [8.899, 4.801, 2.189], [7.112, 1.088, 6.127], [9.227, 8.203, 6.323], [5.18, 2.232, 4.771], [8.442, 1.112, 1.458]], "Si": [[10.757, 0.503, 8.818], [7.152, 0.247, 7.549], [8.139, 10.983, 0.934], [8.103, 7.066, 6.452], [3.735, 0.327, 2.307], [9.657, 9.419, 10.141], [0.092, 1.664, 0.053], [4.866, 9.21, 2.572], [7.067, 7.887, 9.186], [7.702, 8.735, 3.16], [5.304, 5.043, 2.303], [11.105, 2.422, 6.888], [6.322, 2.444, 5.877], [8.545, 4.184, 6.446], [8.867, 9.725, 5.839], [6.099, 4.421, 7.842], [0.2, 9.968, 4.622], [5.229, 10.786, 0.099], [0.218, 7.725, 0.465], [4.766, 9.968, 8.544], [0.877, 10.529, 1.799], [4.112, 2.913, 3.727], [5.657, 6.188, 5.142], [1.652, 2.152, 9.019], [3.326, 6.914, 3.495], [2.592, 6.123, 10.299], [9.602, 6.176, 2.517], [5.528, 5.877, 10.654], [0.405, 6.896, 4.501]]}}, "run_times": ["melt and quench on the learned potential PET-MAD-S 1.6 (with VASP's single points, to correct its pressure), 6 runs (99 atoms): 6,414 to 7,757 s each on 4 vCPUs (AMD EPYC).", "r²SCAN+rVV10 relaxation in VASP, 6 runs (99 atoms): 359 to 2,047 s each on 16 vCPUs (AMD EPYC, Intel Xeon).", "r²SCAN response to a field in VASP, 4 runs (99 atoms): 1,266 to 3,124 s each on 16 vCPUs (AMD EPYC, Intel Xeon).", "r²SCAN response to a field in VASP (again, by damped steps, as the Born charges had missed their sum rule), 3 runs (99 atoms): 2,363 to 4,620 s each on 16 vCPUs (AMD EPYC).", "r²SCAN+rVV10 force constants in VASP, 4 runs (99 atoms): 563 to 1,039 s each on 16 vCPUs (AMD EPYC).", "r²SCAN+rVV10 elastic constants in VASP, 6 runs (99 atoms): 1,166 to 1,891 s each on 16 vCPUs (AMD EPYC).", "HSE06 levels in VASP, 4 runs (99 atoms): 195 to 271 s each on 16 vCPUs (AMD EPYC, Intel Xeon).", "r²SCAN optical spectrum in VASP, 4 runs (99 atoms): 754 to 1,444 s each on 16 vCPUs (AMD EPYC)."]}